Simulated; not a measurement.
{"formula": "Ba(O2)3", "space_group": "C2/c", "property": "Bader charges", "method": {"name": "r²SCAN, with Bader's analysis of the density", "program": "our DFT code", "known_error": "In our tests on over 100 crystals, our DFT code's and VASP's mean charges of an element differed by 0.01 e in the median, and by about 0.3 e at most, in perchlorates, where our DFT code's match a calculation with all the electrons."}, "notes": ["Sites are numbered by element in the order of the structure's list, and are given only where an element's atoms differ by 0.05 e or more.", "A Bader charge is not an oxidation state: in a salt it's usually smaller, and in an alloy it also counts how the atoms share the space.", "Our own script averages the atoms' charges, and gives any maximum of the density on a bond between two like atoms of a non-metal or metalloid to those atoms.", "The remaining notes are on the crystal's structure and ground state.", "A crystal with this formula and space group has been made, but this one began from another, predicted structure, and needn't have the same arrangement of atoms.", "Where the moments lie on non-metals, the gap in r²SCAN can be far narrower than a hybrid functional's.", "r²SCAN can choose the wrong magnetic order, or give one to a crystal that really has none."], "caution": "The crystal's structure or ground state is in some doubt; see the notes after the results.", "values": {"mean_charges_e": {"Ba": 1.68, "O": -0.28}, "charges_of_unlike_sites_e": {"O1": -0.22, "O2": -0.39, "O3": -0.23}, "mean_basin_volumes_Å3": {"Ba": 23.5, "O": 15.6}}, "structure": {"cell": {"a": 6.618, "b": 11.213, "c": 6.761, "beta": 93.74}, "sites": [["Ba", "4e", 0, 0.1706, 0.25], ["O", "8f", 0.1763, 0.0403, 0.6212], ["O", "8f", 0.1713, 0.263, 0.9373], ["O", "8f", 0.2099, 0.3762, 0.4281]], "relaxed_in": "r²SCAN", "starting_structure": "a calculated one from the Alexandria database"}, "ground_state": {"method": "r²SCAN", "program": "our DFT code", "energy_above_hull_meV_per_atom": 99, "magnetic_order": "antiferromagnetic", "kind_of_order_is_decided_in_this_method": false}, "notes_on_the_results": {"notes": ["The basins leave out 6% of the cell, where the density is under 0.001 electrons per bohr³.", "The remaining notes are on the crystal's structure and ground state.", "Started from a learned potential's guess instead, DFT relaxes the crystal into another form, with space group C2/c and 16.90 Å³ per atom, which is 3 meV per atom lower.", "Another structure of this formula, one from the Materials Project in space group Pbca, lies 27 meV per atom below the crystal."]}, "run_times": {"this_property": ["Our DFT code, r²SCAN single point with Bader charges (14 atoms, 180 k-points, spin-polarised): 29 s on 16 vCPUs (AMD EPYC)."]}}